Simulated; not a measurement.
{"formula": "NbCoNi6", "space_group": "C2/m", "property": "Bader charges", "method": {"name": "r²SCAN, with Bader's analysis of the density", "program": "our DFT code", "known_error": "In our tests on over 100 crystals, our DFT code's and VASP's mean charges of an element differed by 0.01 e in the median, and by about 0.3 e at most, in perchlorates, where our DFT code's match a calculation with all the electrons."}, "notes": ["Sites are numbered by element in the order of the structure's list, and are given only where an element's atoms differ by 0.05 e or more.", "A Bader charge is not an oxidation state: in a salt it's usually smaller, and in an alloy it also counts how the atoms share the space.", "Our own script averages the atoms' charges, and gives any maximum of the density on a bond between two like atoms of a non-metal or metalloid to those atoms.", "Electrons between the atoms, as in an electride, count as an atom's unless the density has a maximum there.", "The remaining notes are on the crystal's structure and ground state.", "r²SCAN puts the magnetic metals Cr, Fe and Co too low in energy beside many of their compounds, so one that has been made can seem unstable, most of all where that element is among its competing phases.", "r²SCAN can give a metal moments that are too large, or that the real one lacks, and can choose the wrong order."], "caution": "The crystal's structure or ground state is in some doubt; see the notes after the results.", "values": {"mean_charges_e": {"Nb": 1.27, "Co": 0.26, "Ni": -0.25}, "charges_of_unlike_sites_e": {"Ni1": -0.34, "Ni2": -0.16, "Ni3": -0.26}, "mean_basin_volumes_Å3": {"Nb": 12.1, "Co": 10.7, "Ni": 11.4}}, "structure": {"cell": {"a": 7.956, "b": 3.563, "c": 7.166, "beta": 116.46}, "sites": [["Nb", "2a", 0, 0, 0], ["Co", "2c", 0, 0, 0.5], ["Ni", "4i", 0.2459, 0, 0.8631], ["Ni", "4i", 0.2535, 0, 0.3843], ["Ni", "4i", 0.4978, 0, 0.2537]], "relaxed_in": "r²SCAN", "starting_structure": "a calculated one from the Alexandria database"}, "ground_state": {"method": "r²SCAN", "program": "our DFT code", "energy_above_hull_meV_per_atom": 59, "magnetic_order": "ferromagnetic", "kind_of_order_is_decided_in_this_method": false}, "notes_on_the_results": {"notes": ["The remaining notes are on the crystal's structure and ground state.", "The magnetic order is undecided, since the lowest states are too close to rank with confidence."]}, "run_times": {"this_property": ["Our DFT code, r²SCAN single point with Bader charges (8 atoms, 1,176 k-points, spin-polarised): 1.9 min on 16 vCPUs (Intel Xeon)."]}}